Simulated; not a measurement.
{"formula": "ScVCu4Zn2", "space_group": "P4/mmm", "property": "magnetic ordering temperature, exchange couplings and magnons", "method": {"name": "r²SCAN linear response, with a classical Monte Carlo", "program": "The DFT code and UppASD 6.0.2"}, "notes": ["The spins are turned slightly, with all the electrons free to relax, and the energy is mapped on E = −Σ J e·e over pairs of unit vectors, so a positive J favours parallel spins.", "The Curie–Weiss temperature is much rougher than an ordering temperature, and can have the wrong sign where couplings compete.", "A coupling's neighbours are the number of such pairs that an atom of its first site has, on average."], "caution": "Some of these results are doubtful; see the notes after them.", "structure": {"cell": {"a": 4.253, "c": 5.958}, "sites": [["Sc", "1a", 0, 0, 0], ["V", "1d", 0.5, 0.5, 0.5], ["Cu", "4i", 0, 0.5, 0.2689], ["Zn", "1b", 0, 0, 0.5], ["Zn", "1c", 0.5, 0.5, 0]], "relaxed_in": "r²SCAN", "starting_structure": "a calculated one from the Open Quantum Materials Database"}, "values": {"neel_temperature_K": 406, "mean_field_temperature_K": 529, "curie_weiss_temperature_K": -686, "model_keeps_the_order": true, "magnon_bandwidth_meV": 410, "fastest_magnon_speed_km_per_s": 190, "slowest_magnon_speed_km_per_s": 130, "mean_spins_with_what_they_induce_μB": {"V": 1.2}, "chief_couplings": [{"pair": "V–V", "distance_Å": 4.25, "neighbours": 4, "spins": "opposed", "J_meV": -27.0}, {"pair": "V–V", "distance_Å": 5.96, "neighbours": 2, "spins": "opposed", "J_meV": -9.2}, {"pair": "V–V", "distance_Å": 6.02, "neighbours": 4, "spins": "parallel", "J_meV": -18.4}, {"pair": "V–V", "distance_Å": 7.32, "neighbours": 8, "spins": "parallel", "J_meV": 5.1}, {"pair": "V–V", "distance_Å": 8.47, "neighbours": 8, "spins": "opposed", "J_meV": -1.6}, {"pair": "V–V", "distance_Å": 9.51, "neighbours": 8, "spins": "opposed", "J_meV": -1.0}, {"pair": "V–V", "distance_Å": 12.03, "neighbours": 4, "spins": "parallel", "J_meV": 1.7}]}, "ground_state": {"method": "r²SCAN", "program": "dft", "energy_above_hull_meV_per_atom": 71, "magnetic_order": "antiferromagnetic"}, "notes_on_the_results": {"notes": ["In this calculation it is a metal.", "All of one atom's couplings add up to: V +137 meV. In such a sum each counts as positive where it favours this order. The model fades them out between 12 and 24 Å, and each sum is of the faded ones, though the chief couplings are given whole. In the model, parallel spins lie 157 meV per spin above this order, with the structure held.", "In the model this order is stable against every small turn, so no spiral, canting or other order lies lower.", "Couplings that oppose this order cancel 38% of those that favour it. The Monte Carlo's figure is sensitive to errors in that share.", "The magnons are from linear spin-wave theory without anisotropy. The higher magnons would be broadened by the electrons' spin flips.", "The response is on a k-mesh of 432 points, with a smearing of 0.1 eV.", "A metal's distant couplings converge slowly. In our test on 142 metals of up to 16 atoms, by the force theorem, a k-mesh 1.5 times as fine, with the couplings faded out by 36 Å, changed the mean-field temperature by a median 1%. It changed those stiffnesses and magnon speeds that we would give as values by a median 3%, and one in ten by over 14%, and it reversed the order's stability against small turns in 9 of the metals.", "The remaining notes are on the crystal's structure and ground state.", "Only some starts reach its moments, and DFT often gives such a metal moments that the real one lacks, so this one's may not be real."]}, "run_times": {"this_property": ["r²SCAN single point (16 atoms, 75 k-points, spin-polarised, light settings): 21 s on 4 vCPUs (Intel Xeon).", "r²SCAN single point with exchange couplings (16 atoms, 432 k-points, spin-polarised): 6.2 min on 16 vCPUs (Intel Xeon).", "UppASD, classical Heisenberg Monte Carlo temperature scan with the model's ground state and spin waves (2 spins and 520 couplings per cell, supercells of some thousands of spins): 5.2 min on 2 vCPUs (Intel Xeon).", "Together these used 1.9 vCPU-hours."]}}